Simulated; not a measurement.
{"material": "amorphous Ti₅₇Si₂₉Ta₁₄ oxide", "family": "optical oxide films and glasses", "design": {"base": "Ti", "second": "Ta", "second_percent": 14, "third": "Si", "third_percent": 29, "fourth": null, "fourth_percent": 0}, "nominal_atomic_percent": {"O": 67.43, "Si": 9.45, "Ta": 4.56, "Ti": 18.57}, "method": "One cell of this glass, which learned potentials quenched from the melt and DFT then relaxed. One cell's values scatter about the glass's. Springs kept the hot anions from pairing. So fast a quench leaves more disorder than a real glass has, and the composition may really crystallise or unmix. VASP then calculated the cells in r²SCAN+rVV10 at one k-point, without spin. A cell counts as relaxed if no force is over 0.15 eV/Å. A learned potential proposes how the ions follow a strain or a field, and directions in which it slides are pinned. That can leave one cell's modulus a fifth too high. The moduli are Voigt's averages, an upper bound. Neighbours are counted within 1.32 times the cation's usual distance to its three nearest anions, and their means are over the cations. The mean bond length averages each kind of bond's median. The formation energy is from the elements' crystals and molecules, whose runs had their own cutoff and k-meshes, with no correction. The electrons' responses are plain r²SCAN's. The spectrum is of independent electrons on a finer mesh, with the empty bands raised by HSE06's shift. Tauc's line is fitted where α is 30,000 to 200,000 per cm, and no gap is given where it ends well below the cells' lowest transitions. The index is at 633 nm, from ε∞ in a finite field, with that spectrum's dispersion.", "check_against_measurements": {"summary": "Against measurements on dense films and bulk glasses of oxides and oxynitrides, this method's mean error, and its root-mean-square error in a change, were: density 1% low and 5% (45 cases); Young's modulus 18% low and 21% (29 cases); index 1% high and 3% (34 cases); dielectric constant κ 3% low and 37% (76 cases); Tauc gap 13% low and 23% (31 cases, and 1 with no value). Over amorphous materials of all sorts, they were 1% high and 2% for 50 bond lengths, and 1% high and 13% for 53 coordination numbers. No formation energy or thermal conductivity was compared.", "properties": {"density": {"bar": "met", "least_change_taken_as_resolved": "12%"}, "Young's modulus": {"bar": "missed, with an error in a change of 21% (23% among films), against a bar of 11% and 64% for predicting no change", "least_change_taken_as_resolved": "26%"}, "refractive index": {"bar": "missed, with an error in a change of 4.1% among films, against a bar of 3.5% and 19% for predicting no change", "least_change_taken_as_resolved": "7%"}, "dielectric constant κ": {"bar": "missed, with an error in a change of 37% (45% among films), against a bar of 15% and 90% for predicting no change", "least_change_taken_as_resolved": "57%"}, "Tauc gap": {"bar": "missed, with an error in a change of 23%, against a bar of 9% and 39% for predicting no change", "least_change_taken_as_resolved": "26%"}, "mean bond length": {"bar": "missed, with an error in a change of 2.7% among films, against a bar of 2% and 22% for predicting no change", "least_change_taken_as_resolved": "4%"}, "mean coordination number": {"bar": "missed, with an error in a change of 13% (15% among films), against a bar of 10% and 69% for predicting no change", "least_change_taken_as_resolved": "17%"}}}, "atoms_in_the_cell": {"O": 68, "Si": 10, "Ta": 4, "Ti": 19}, "density_g_per_cm3": 3.895, "youngs_modulus_gpa": 95.42, "mean_coordination": 4.879, "mean_bond_length_angstrom": 1.846, "formation_energy_ev_per_atom": -3.141, "static_dielectric_constant": 15.97, "refractive_index": 2.046, "tauc_gap_ev": 4.33, "bulk_modulus_gpa": 61.042, "shear_modulus_gpa": 38.492, "electronic_dielectric_constant": 3.997, "hse06_gap_between_levels_at_gamma_ev": 4.095, "failures": [], "structure_from_the_learned_potential": {"cubic_cell_side_angstrom": 10.825, "positions_angstrom": {"O": [[6.352, 9.613, 6.409], [8.097, 9.482, 4.149], [5.033, 4.006, 7.408], [1.651, 2.459, 3.587], [0.153, 2.889, 1.504], [9.934, 2.891, 7.247], [5.201, 1.179, 6.932], [3.022, 4.541, 9.516], [7.804, 0.49, 2.111], [3.312, 2.349, 0.123], [1.646, 5.863, 0.833], [9.144, 2.484, 3.606], [8.552, 10.749, 7.908], [5.031, 0.118, 1.502], [9.634, 1.448, 10.579], [5.689, 5.938, 5.902], [9.316, 7.345, 8.948], [10.672, 0.28, 3.379], [1.077, 7.631, 6.474], [0.579, 1.539, 5.812], [3.953, 9.633, 7.709], [2.561, 3.422, 5.831], [4.844, 3.105, 4.962], [5.297, 0.023, 4.219], [1.419, 6.988, 3.133], [1.187, 0.643, 0.526], [6.789, 6.52, 8.144], [10.72, 9.457, 10.282], [7.075, 4.46, 3.902], [1.501, 9.073, 1.598], [3.504, 5.456, 4.117], [3.803, 8.692, 5.245], [8.977, 5.346, 7.307], [5.557, 9.508, 10.178], [2.643, 9.52, 10.212], [2.972, 2.239, 8.294], [8.419, 7.904, 6.601], [1.154, 5.125, 7.303], [5.59, 3.147, 1.096], [0.214, 4.276, 4.833], [10.067, 7.597, 1.277], [0.085, 0.537, 8.44], [3.785, 7.668, 2.931], [1.378, 9.472, 4.663], [6.815, 8.946, 1.862], [3.981, 6.541, 0.743], [10.26, 9.811, 6.229], [3.259, 4.141, 2.105], [4.07, 2.033, 2.821], [1.849, 7.102, 8.901], [9.812, 5.108, 2.703], [7.514, 3.387, 6.417], [2.917, 10.641, 3.104], [0.978, 2.859, 9.881], [10.211, 7.815, 4.457], [7.562, 6.986, 0.016], [4.513, 7.002, 9.292], [8.228, 9.665, 10.494], [8.128, 3.92, 1.072], [8.043, 3.441, 9.003], [8.225, 7.008, 3.013], [5.927, 4.759, 9.974], [6.13, 5.76, 1.735], [6.066, 7.756, 4.156], [8.491, 0.698, 5.517], [3.065, 0.761, 5.58], [3.47, 6.46, 6.884], [6.894, 1.297, 10.535]], "Si": [[0.28, 1.956, 0.216], [8.357, 6.784, 7.764], [0.261, 8.62, 5.527], [1.895, 6.576, 7.365], [4.077, 2.901, 1.415], [4.443, 0.423, 2.938], [1.299, 9.883, 0.2], [7.279, 8.338, 3.26], [8.598, 3.788, 7.545], [2.568, 2.987, 9.653]], "Ta": [[8.829, 0.569, 3.615], [4.64, 10.366, 6.07], [7.032, 3.161, 10.624], [1.527, 0.737, 4.369]], "Ti": [[8.11, 9.673, 6.247], [6.251, 4.212, 5.475], [0.723, 3.651, 6.35], [4.128, 8.949, 9.345], [2.316, 8.722, 3.145], [4.028, 2.514, 6.84], [9.478, 10.768, 9.577], [7.683, 5.225, 2.413], [4.512, 7.133, 4.768], [2.681, 6.16, 10.229], [9.043, 7.994, 10.623], [2.912, 6.05, 2.215], [3.291, 3.603, 4.112], [6.617, 10.446, 0.694], [5.105, 5.817, 7.77], [5.863, 6.339, 10.816], [10.539, 3.456, 3.153], [10.294, 6.888, 2.882], [10.041, 0.832, 6.967]]}}, "structure_relaxed_by_dft": {"cubic_cell_side_angstrom": 10.857, "positions_angstrom": {"O": [[6.403, 9.678, 6.415], [8.153, 9.515, 4.147], [5.027, 4.052, 7.473], [1.681, 2.443, 3.602], [0.165, 2.848, 1.504], [9.935, 2.91, 7.222], [5.223, 1.22, 6.933], [3.043, 4.551, 9.573], [7.872, 0.509, 2.108], [3.309, 2.356, 0.161], [1.651, 5.819, 0.87], [9.221, 2.502, 3.64], [8.591, 10.775, 7.904], [5.077, 0.118, 1.518], [9.658, 1.454, 10.562], [5.638, 5.964, 5.9], [9.287, 7.365, 8.981], [10.725, 0.233, 3.386], [1.053, 7.661, 6.536], [0.58, 1.558, 5.814], [4.021, 9.7, 7.775], [2.572, 3.406, 5.877], [4.86, 3.162, 4.988], [5.285, 0.007, 4.24], [1.405, 7.009, 3.117], [1.184, 0.625, 0.455], [6.768, 6.563, 8.137], [10.742, 9.474, 10.248], [7.136, 4.497, 3.933], [1.442, 9.096, 1.546], [3.485, 5.481, 4.135], [3.899, 8.678, 5.372], [8.961, 5.37, 7.322], [5.599, 9.535, 10.237], [2.645, 9.502, 10.219], [3.022, 2.239, 8.357], [8.456, 7.938, 6.617], [1.092, 5.124, 7.322], [5.618, 3.143, 1.101], [0.293, 4.305, 4.801], [10.084, 7.608, 1.256], [0.086, 0.552, 8.432], [3.754, 7.722, 2.955], [1.42, 9.459, 4.661], [6.888, 8.99, 1.85], [3.972, 6.554, 0.775], [10.312, 9.852, 6.203], [3.304, 4.153, 2.136], [4.096, 2.03, 2.848], [1.761, 7.063, 8.984], [9.85, 5.119, 2.699], [7.482, 3.409, 6.469], [2.915, 10.663, 3.087], [0.989, 2.874, 9.903], [10.259, 7.816, 4.469], [7.543, 7.026, 0.028], [4.5, 7.027, 9.354], [8.263, 9.711, 10.517], [8.168, 3.927, 1.095], [8.085, 3.466, 9.046], [8.263, 7.029, 3.008], [5.963, 4.774, 10.038], [6.143, 5.786, 1.78], [6.103, 7.805, 4.129], [8.534, 0.707, 5.524], [3.06, 0.708, 5.594], [3.408, 6.43, 6.997], [6.917, 1.299, 10.568]], "Si": [[0.276, 1.95, 0.183], [8.345, 6.814, 7.775], [0.276, 8.634, 5.534], [1.83, 6.576, 7.434], [4.104, 2.902, 1.442], [4.449, 0.41, 2.942], [1.285, 9.895, 0.136], [7.333, 8.374, 3.251], [8.602, 3.806, 7.567], [2.586, 2.994, 9.707]], "Ta": [[8.891, 0.578, 3.619], [4.672, 10.412, 6.106], [7.073, 3.173, 10.668], [1.545, 0.719, 4.385]], "Ti": [[8.155, 9.702, 6.224], [6.27, 4.262, 5.48], [0.72, 3.658, 6.343], [4.175, 8.98, 9.395], [2.263, 8.751, 3.084], [4.056, 2.565, 6.898], [9.507, 10.794, 9.559], [7.717, 5.24, 2.415], [4.553, 7.178, 4.733], [2.667, 6.162, 10.287], [9.034, 8.022, 10.655], [2.908, 6.057, 2.239], [3.292, 3.622, 4.143], [6.665, 10.496, 0.689], [5.062, 5.87, 7.795], [5.86, 6.345, 0.027], [10.602, 3.467, 3.142], [10.319, 6.901, 2.873], [10.076, 0.851, 6.952]]}}, "run_times": ["melt and quench on the learned potential PET-MAD-S 1.6 (with VASP's single points, to correct its pressure), 6 runs (98 to 102 atoms): 7,231 to 10,977 s each on 4 vCPUs (AMD EPYC).", "r²SCAN+rVV10 relaxation in VASP, 6 runs (98 to 102 atoms): 1,141 to 6,674 s each on 16 vCPUs (AMD EPYC, Intel Xeon).", "r²SCAN response to a field in VASP, 4 runs (98 to 102 atoms): 1,322 to 2,347 s each on 16 vCPUs (AMD EPYC, Intel Xeon).", "r²SCAN response to a field in VASP (again, by damped steps, as the Born charges had missed their sum rule), 2 runs (101 to 102 atoms): 1,986 to 3,739 s each on 16 vCPUs (AMD EPYC, Intel Xeon).", "r²SCAN+rVV10 force constants in VASP, 4 runs (98 to 102 atoms): 564 to 1,155 s each on 16 vCPUs (AMD EPYC, Intel Xeon).", "r²SCAN+rVV10 elastic constants in VASP, 6 runs (98 to 102 atoms): 942 to 2,955 s each on 16 vCPUs (AMD EPYC, Intel Xeon).", "HSE06 levels in VASP, 4 runs (98 to 102 atoms): 183 to 459 s each on 16 vCPUs (AMD EPYC, Intel Xeon).", "r²SCAN optical spectrum in VASP, 4 runs (98 to 102 atoms): 849 to 1,204 s each on 16 vCPUs (AMD EPYC)."]}